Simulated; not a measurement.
{"formula": "Ba2Pd4InAs3", "space_group": "P-4m2", "property": "electric field gradients and quadrupole couplings", "method": {"name": "r²SCAN", "program": "dft", "known_error": "In our tests on 74 crystals, 83 quadrupole couplings of various elements lay typically 10% from the measured ones, and within 25% four times in five, though small ones can be far off."}, "notes": ["The gradients are for atoms at rest. Vzz is the tensor's principal value of largest size. A coupling is the size of eQVzz/h, for the isotope's tabulated quadrupole moment Q (Stone, IAEA, INDC(NDS)-0833, 2021). A site's number counts its element's sites in the structure's order.", "Spin–orbit coupling is left out, which can move the gradients at and beside In. In our tests it moved some heavy elements' by next to nothing, and Bi's in Bi₂Se₃ by over half."], "caution": "Some of these results are doubtful; see the notes after them.", "values": {"sites": {"Ba": {"Vzz_1e21_V_per_m2": 2.46, "asymmetry": 0.67, "isotope": "137Ba", "quadrupole_coupling_size_MHz": 14.1, "highest_NQR_line_MHz": 7.54}, "Pd1": {"Vzz_1e21_V_per_m2": null}, "Pd2": {"Vzz_1e21_V_per_m2": null}, "Pd3": {"Vzz_1e21_V_per_m2": null}, "In": {"Vzz_1e21_V_per_m2": -5.7, "asymmetry": 0.0, "isotope": "115In", "quadrupole_coupling_size_MHz": 106, "highest_NQR_line_MHz": 17.7}, "As1": {"Vzz_1e21_V_per_m2": -10.4, "asymmetry": 0.0, "Vzz_axis": "along c", "isotope": "75As", "quadrupole_coupling_size_MHz": 78.1, "highest_NQR_line_MHz": 39.1}, "As2": {"Vzz_1e21_V_per_m2": -3.2, "asymmetry": 0.78, "Vzz_axis": "at right angles to c", "isotope": "75As", "quadrupole_coupling_size_MHz": 24.1, "highest_NQR_line_MHz": 13.2}}}, "structure": {"cell": {"a": 4.543, "c": 10.568}, "sites": [["Ba", "2g", 0, 0.5, 0.2411], ["Pd", "1a", 0, 0, 0], ["Pd", "1b", 0.5, 0.5, 0], ["Pd", "2g", 0, 0.5, 0.6368], ["In", "1c", 0.5, 0.5, 0.5], ["As", "1d", 0, 0, 0.5], ["As", "2g", 0, 0.5, 0.8805]], "relaxed_in": "r²SCAN", "starting_structure": "a calculated one from the Alexandria database"}, "ground_state": {"method": "r²SCAN", "program": "dft", "energy_above_hull_meV_per_atom": 74, "magnetic_order": "none"}, "notes_on_the_results": {"notes": ["In 10²¹ V/m², Vzz comes out as +4.27 (asymmetry 0.00) at Pd1, +3.28 (asymmetry 0.00) at Pd2 and +7.46 (asymmetry 0.20) at Pd3. That isn't given as a value, since it's what is left of large parts that cancel, on which our codes have disagreed.", "By Löwdin's projections, As1's p orbital along the axis of Vzz holds 1.29 electrons, and the two across it 1.13 each on average; As2's p orbital along the axis of Vzz holds 1.24 electrons, and the two across it 1.20 each on average. These counts move charge from anions to cations, so they compare only between sites with like neighbours, and to about 0.03 electron. In our tests an imbalance of under 0.2 electron followed the gradient poorly.", "At Ba and In, a coarser mesh of k-points may change the gradient by up to a quarter, or by 0.04 × 10²¹ V/m² where it is small."]}, "run_times": {"this_property": ["r²SCAN single point with electric field gradients (10 atoms, 1,800 k-points): 36 s on 16 vCPUs (Intel Xeon).", "r²SCAN single point with electric field gradients (10 atoms, 800 k-points): 83 s on 4 vCPUs (Intel Xeon).", "r²SCAN single point (10 atoms, 384 k-points): 45 s on 4 vCPUs (AMD EPYC).", "Together these used 18 vCPU-minutes."]}}